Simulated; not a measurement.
{"formula": "Ba2PmBiO6", "space_group": "C2/m", "property": "Bader charges", "method": {"name": "r²SCAN, with Bader's analysis of the density", "program": "our DFT code", "known_error": "In our tests on ten compounds of lanthanides with 4f in the core, our DFT code's charge on the lanthanide was 0.03 to 0.08 e higher than VASP's, and no other element's differed by more."}, "notes": ["A Bader charge is not an oxidation state: in a salt it's usually smaller, and in an alloy it also counts how the atoms share the space.", "Our own script averages the atoms' charges, and gives any maximum of the density on a bond between two like atoms of a non-metal or metalloid to those atoms.", "The values leave out spin–orbit coupling.", "The remaining notes are on the crystal's structure and ground state.", "Pm is calculated as trivalent, with its 4f electrons held in the core, so their moment and levels are left out. Its PAW file is pslibrary's, regenerated with an added f projector that was set by agreement with VASP.", "The gap in r²SCAN is usually too narrow, but the 4f levels that are left out, above all Pr's and Tb's, can really lie inside a wide gap, and make the real one narrower still.", "The ground state's values with spin–orbit coupling are our DFT code's without it, plus the changes that VASP finds in r²SCAN, since our DFT code can't add it with our PAW files that hold 4f electrons in the core."], "structure": {"cell": {"a": 10.631, "b": 6.15, "c": 6.199, "beta": 125.29}, "sites": [["Ba", "4i", 0.2485, 0, 0.7426], ["Pm", "2a", 0, 0, 0], ["Bi", "2d", 0, 0.5, 0.5], ["O", "4i", 0.2625, 0, 0.1941], ["O", "8j", 0.0373, 0.2597, 0.3007]], "relaxed_in": "r²SCAN", "starting_structure": "a calculated one, made by putting other elements into a structure from the Materials Project or the Crystallography Open Database and relaxing it with the learned potential PET-OMat"}, "values": {"mean_charges_e": {"Ba": 1.59, "Pm": 2.17, "Bi": 2.59, "O": -1.32}, "mean_basin_volumes_Å3": {"Ba": 24.0, "Pm": 15.4, "Bi": 12.2, "O": 15.0}}, "ground_state": {"method": "r²SCAN", "program": "our DFT code", "energy_above_hull_meV_per_atom": 0, "magnetic_order_without_4f_moments": "none"}, "run_times": {"this_property": ["Our DFT code, r²SCAN single point with Bader charges (10 atoms, 6×6×6 k-mesh): 30 s on 4 vCPUs (Intel Xeon)."]}}